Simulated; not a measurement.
{"property": "formation energy and charge levels of a defect in a 2D semiconductor or insulator", "host": "monolayer h-BN (honeycomb)", "formula": "BN", "defect": "a vacancy on a site of B", "symbol": "v_B", "series": ["Atoms on a site of B, in monolayer h-BN, with what is put in changing", "Monolayers with a vacancy on the site of a cation, with the host changing"], "method": "Plane-wave PAW DFT in our DFT code, on a free-standing monolayer that repeats only in its plane, with no symmetry and no vibrations. r²SCAN+rVV10 made 59 rough relaxations in a cell of 50 sites at one k-point, from different sites, remade bonds, random moves and net spins, and from the lowest neutral shapes among 120 relaxations in the learned potential PET-MAD and in another. r²SCAN+rVV10 relaxed the lowest few at each charge in the main cell of 162 sites at Γ, and HSE06, which has no dispersion here, relaxed the lowest few of those, and each charge's shape at the next. r²SCAN+rVV10 also tried HSE06's lowest. rev-vdW-DF2 relaxed only r²SCAN+rVV10's lowest, or failing that HSE06's. Each of these three functionals has its own lattice, which is held. Forces were brought under 0.025 eV/Å. The charges from −2 to +2 were tried. The screened hybrid is a single point on HSE06's structure. It is r²SCAN with a share of exact exchange that follows the sheet's calculated screening, from 18% at short range to 100% at long range. Spin–orbit coupling is only in the values that name it, which are single points with any moment along the normal. Each listed charge's lowest state in the main cell was tested by our DFT code's search for lower electronic states. A charged cell is corrected to a lone defect by our own form of the dielectric-slab correction (after Komsa and others, Phys. Rev. X 4, 031044), with r²SCAN+rVV10's static polarisabilities and the far atoms' potentials. The large cell has 288 sites.", "lab_check_and_known_error": "This kind missed its lab check for levels, sites and ionisation energies, and passed it for the type of doping. The levels were measured by tunnelling in Mo and W dichalcogenides on substrates, while these sheets are free, and are themselves uncertain by 0.1 to 0.35 eV. With spin–orbit shifts added, HSE06's one-electron levels missed 21 measured depths by 0.30 eV on average (14% of the gap, against a mark of 10%), mostly by being shallower, and ordered 87% of clearly different pairs rightly. Its charge transition levels missed 12 by 0.29 eV (15%), the screened hybrid's by 0.27 (14%), and both ordered only 55% rightly. HSE06 had the measured type of doping in 24 of 26 cases, and the site, shape or spin in 10 of 14, some of them measured on thicker crystals, and two hosts' ionisation energies missed by 3% on average. Before doubtful measurements were set aside those were 25 of 29, 10 of 15 and, for three hosts, 6%. No formation energy was checked against a measurement. In r²SCAN+rVV10, and mostly in Mo and W dichalcogenides, a cell about twice as large moved formation energies and levels by 0.02 eV on average (under 1% of the mean energy or gap), though a shallow carrier's can move by 0.2. In that functional VASP repeated 49 formation energies to 0.02 eV on average (0.7% of their mean size), and 99 levels to under 0.01 eV (0.3% of the gap). In 59 cases from across this kind, a search with three times the starts found an HSE06 state that was over 0.1 eV lower (4% of a typical gap) at 10 of 195 charges, by up to 0.85 eV, though at none in a Mo or W dichalcogenide.", "definitions": "A defect counts as named while its guests stay near their sites and no other atom leaves its own by most of a bond. Other defects of the same atoms, such as swaps, weren't searched in full. Charge transition levels are thermodynamic, between the lowest shapes and spins found at each charge, and include the weakly screened energy of charging a sheet in vacuum. Of the band gaps, only the screened hybrid's and G₀W₀'s have that energy too, so a level just beyond another method's edge (a negative depth) can be inside a free sheet's gap. The screened hybrid's depths can be a few tenths of an eV too large, as its gap is mostly wider than G₀W₀'s and lacks spin–orbit coupling. A substrate or a dielectric would narrow the gap, and make donors and acceptors shallower. A carrier spreads over the cell if its mean weight on the outer half of the atoms is over 60% of that on all. A charge that is only such a carrier isn't counted, and a method that doesn't hold a charge has no value for its levels. A defect that is positive at mid-gap acts as a donor, and one that is negative as an acceptor, while a neutral one may still be a deep trap. There two charges are given where a level lies within 0.1 eV, and a neutral defect's spread carrier counts as given up. The screening length is 2π times the in-plane polarisability. One-electron levels are Kohn–Sham eigenvalues above that method's valence band, aligned by the far atoms with no charge correction. They're among the ten bands on either side of the last filled one, less those that spread over the cell. Without spin or spin–orbit coupling each holds two electrons. HSE06's solid reservoirs have r²SCAN+rVV10's cells, which are scaled to its own minimum unless they hold layers, chains or molecules. In a limit that is rich in one of the host's elements, the monolayer sets the other's, and no further compound is considered. A method in which the monolayer is unstable against its elements has no such limits. Heights count from the bent sheet, and nearest atoms are in Å from the defect's middle, with z along the normal. Moments are Hirshfeld's. A small v is a vacancy.", "notes": ["The bottom of this sheet's conduction band is a weakly bound state near the vacuum level, so depths from it are less sure.", "v_B(0) has opposed moments in HSE06, which favours them, so it may be a broken-symmetry stand-in for the true spin state. Its largest moment is 0.7 μB there, and 0.7 in r²SCAN+rVV10.", "v_B(-2) bends or strains the whole cell, so its energy depends on the cell's size.", "At the charge +2, r²SCAN+rVV10 didn't hold a further hole at the defect.", "At the charge +1, HSE06 didn't hold a further hole at the defect, though a run held it with the same atoms as another defect."], "host_values": {"lattice_constants_Å": {"HSE06": [2.495], "r²SCAN+rVV10": [2.499], "rev-vdW-DF2": [2.509]}, "bonds_in_HSE06_Å": {"B–N": [1.44]}, "band_gap_eV": {"HSE06": 5.67, "screened hybrid": 7.72, "r²SCAN+rVV10": 5.21, "rev-vdW-DF2": 4.36, "r²SCAN+rVV10 with spin–orbit coupling": 5.21, "G₀W₀ from r²SCAN, on HSE06's structure": 7.34}, "valence_band_from_the_vacuum_eV": {"HSE06": -6.57, "screened hybrid": -7.85, "r²SCAN+rVV10": -6.04, "rev-vdW-DF2": -5.97, "r²SCAN+rVV10 with spin–orbit coupling": -6.04}, "static_screening_length_in_r²SCAN+rVV10_Å": 8.6, "formation_energy_eV_per_formula_unit": {"HSE06": -2.67, "r²SCAN+rVV10": -2.69, "rev-vdW-DF2": -2.55}}, "formation_energy_when_neutral_eV": {"from α-B": {"HSE06": 10.52, "r²SCAN+rVV10": 10.06, "rev-vdW-DF2": 10.03, "r²SCAN+rVV10 in the large cell": 10.06}, "B-rich": {"HSE06": 10.52, "r²SCAN+rVV10": 10.06, "rev-vdW-DF2": 10.03}, "N-rich": {"HSE06": 7.85, "r²SCAN+rVV10": 7.37, "rev-vdW-DF2": 7.48}}, "charge_with_the_Fermi_level_at_mid_gap": {"HSE06": "-1", "screened hybrid": "-1", "r²SCAN+rVV10": "-1", "rev-vdW-DF2": "-1"}, "charges_stable_within_the_gap": {"HSE06": [0, -1], "screened hybrid": [0, -1, -2]}, "charge_transition_levels": [{"transition": "(0/-1)", "from_the_vacuum_eV": {"HSE06": -4.32, "screened hybrid": -4.22, "r²SCAN+rVV10": -4.32, "rev-vdW-DF2": -4.67, "r²SCAN+rVV10 with spin–orbit coupling": -4.32, "r²SCAN+rVV10 in the large cell": -4.31}, "above_the_valence_band_eV": {"HSE06": 2.25, "screened hybrid": 3.62, "r²SCAN+rVV10": 1.72, "rev-vdW-DF2": 1.3, "r²SCAN+rVV10 with spin–orbit coupling": 1.72, "r²SCAN+rVV10 in the large cell": 1.73}, "below_the_conduction_band_eV": {"HSE06": 3.42, "screened hybrid": 4.1, "r²SCAN+rVV10": 3.48, "rev-vdW-DF2": 3.06, "r²SCAN+rVV10 with spin–orbit coupling": 3.48, "r²SCAN+rVV10 in the large cell": 3.48}}, {"transition": "(-1/-2)", "from_the_vacuum_eV": {"HSE06": -0.48, "screened hybrid": -0.4, "r²SCAN+rVV10": -0.48, "rev-vdW-DF2": -0.87, "r²SCAN+rVV10 with spin–orbit coupling": -0.48, "r²SCAN+rVV10 in the large cell": -0.48}, "above_the_valence_band_eV": {"HSE06": 6.09, "screened hybrid": 7.45, "r²SCAN+rVV10": 5.56, "rev-vdW-DF2": 5.1, "r²SCAN+rVV10 with spin–orbit coupling": 5.56, "r²SCAN+rVV10 in the large cell": 5.56}, "below_the_conduction_band_eV": {"HSE06": -0.42, "screened hybrid": 0.27, "r²SCAN+rVV10": -0.36, "rev-vdW-DF2": -0.74, "r²SCAN+rVV10 with spin–orbit coupling": -0.36, "r²SCAN+rVV10 in the large cell": -0.36}}], "agreement_of_the_methods": "HSE06, r²SCAN+rVV10 and rev-vdW-DF2 agree on the sign of the formation energy from the elements, and span 0.49 eV, or 5% of the largest. HSE06, screened hybrid, r²SCAN+rVV10 and rev-vdW-DF2 agree on its charge at mid-gap. From the vacuum, the 4 functionals' (0/-1) levels span 0.45 eV, or 8% of HSE06's gap. From the vacuum, the 4 functionals' (-1/-2) levels span 0.47 eV, or 8% of HSE06's gap.", "states": [{"charge": 0, "method": "HSE06", "net_spin_μB": 1, "structure": "A site of B is empty, and around it N–N is 2.74 (×2) and 2.84 Å, against 2.50 Å in the perfect sheet. The sheet bends by 0.2 Å across the cell.", "largest_moments_μB": ["N 0.72", "N 0.72", "N -0.66"], "one_electron_levels_in_the_gap_eV": {"HSE06": ["2.58: up, empty, 87% on N, 13% on B", "2.24: down, empty, 86% on N, 13% on B", "3.33: down, empty, 86% on N, 14% on B"], "r²SCAN+rVV10 with spin–orbit coupling": ["1.31: empty", "1.54: empty", "2.30: empty"]}, "nearest_atoms": ["N 1.35 -0.78 0.02", "N 0.02 1.60 -0.25", "N -1.37 -0.82 0.28", "B 1.22 -2.18 0.02", "B 2.50 0.03 0.01", "B -1.26 2.16 -0.09", "B -2.50 0.01 0.11", "B 1.28 2.18 -0.10", "B -1.25 -2.20 0.12", "N -2.50 1.44 0.01", "N 2.51 1.46 -0.01", "N -0.01 -2.91 0.04"], "next_states_found": [{"higher_by_eV": {"HSE06": 0.43}, "net_spin_μB": 3, "structure": "A site of B is empty, and around it N–N is 2.60 (×2) and 2.73 Å, against 2.50 Å in the perfect sheet."}]}, {"charge": -1, "method": "HSE06", "net_spin_μB": 2, "structure": "A site of B is empty, and around it N–N is 2.61 Å, against 2.50 Å in the perfect sheet.", "largest_moments_μB": ["N 0.55", "N 0.55", "N 0.54"], "one_electron_levels_in_the_gap_eV": {"HSE06": ["0.56 (×2): up, filled, 84% on N, 16% on B", "0.60 (×2): up, filled, 87% on N, 13% on B", "0.63: up, filled, 88% on N, 12% on B", "0.82 (×2): down, filled, 81% on N, 19% on B", "0.91 (×2): down, filled, 86% on N, 14% on B", "4.37 (×2): down, empty, 86% on N, 14% on B"], "r²SCAN+rVV10 with spin–orbit coupling": ["0.59 (×2): filled", "0.67 (×2): filled", "0.83 (×4): filled", "0.91: filled", "3.42 (×2): empty"]}, "charge_correction_eV": 0.9, "nearest_atoms": ["N 0.00 1.51 0.00", "N 1.30 -0.75 0.00", "N -1.30 -0.75 0.00", "B -1.24 2.14 0.01", "B 1.23 -2.14 0.00", "B 2.47 0.00 0.01", "B 1.24 2.14 0.01", "B -2.47 0.00 0.00", "B -1.23 -2.14 -0.01", "N 2.51 1.45 0.01", "N -2.51 1.45 0.01", "N 0.00 -2.90 -0.01"], "next_states_found": [{"higher_by_eV": {"HSE06": 0.37}, "net_spin_μB": 0, "structure": "A site of B is empty, and around it N–N is 2.52 and 2.73 (×2) Å, against 2.50 Å in the perfect sheet. The sheet bends by 0.2 Å across the cell. Its moments are opposed (a broken-symmetry state), so this isn't a true gap between multiplets."}, {"higher_by_eV": {"HSE06": 1.53}, "net_spin_μB": 0, "structure": "A site of B is empty, and around it N–N is 2.49 (×2) and 2.81 Å, against 2.50 Å in the perfect sheet. The sheet bends by 0.4 Å across the cell."}]}, {"charge": -2, "method": "HSE06", "net_spin_μB": 1, "structure": "A site of B is empty, and around it N–N is 2.51 and 2.87 (×2) Å, against 2.50 Å in the perfect sheet. The sheet bends by 0.7 Å across the cell.", "largest_moments_μB": ["N 0.41", "N 0.41"], "one_electron_levels_in_the_gap_eV": {"HSE06": ["0.12: up, filled, 83% on N, 17% on B", "0.24: up, filled, 84% on N, 16% on B", "0.39: up, filled, 80% on N, 20% on B", "0.49: up, filled, 81% on N, 19% on B", "0.64: up, filled, 80% on N, 20% on B", "1.44: up, filled, 82% on N, 18% on B", "1.48: up, filled, 79% on N, 21% on B", "2.10: up, filled, 77% on N, 22% on B", "2.25: up, filled, 87% on N, 13% on B", "3.42: up, filled, 84% on N, 16% on B", "0.08: down, filled, 83% on N, 17% on B", "0.13: down, filled, 82% on N, 18% on B", "0.41: down, filled, 81% on N, 19% on B", "0.48: down, filled, 81% on N, 19% on B", "0.67: down, filled, 80% on N, 20% on B", "1.66: down, filled, 80% on N, 20% on B", "1.72: down, filled, 77% on N, 23% on B", "1.93: down, filled, 85% on N, 14% on B", "2.11: down, filled, 78% on N, 21% on B", "3.69: down, filled, 84% on N, 16% on B", "5.32: down, empty, 85% on N, 15% on B"], "r²SCAN+rVV10 with spin–orbit coupling": ["0.10: filled", "0.16 (×2): filled", "0.43 (×2): filled", "0.47: filled", "0.50: filled", "0.60: filled", "0.67 (×2): filled", "1.45: filled", "1.48: filled", "1.63: filled", "1.69: filled", "1.82: filled", "2.08 (×2): filled", "2.43: filled", "3.52: filled", "3.70: filled", "4.35: empty"]}, "charge_correction_eV": 3.63, "nearest_atoms": ["N 0.03 1.47 0.10", "N 1.28 -0.71 0.12", "N -1.36 -0.79 -1.00", "B 1.19 -2.08 -0.13", "B -1.20 2.07 -0.14", "B 2.47 0.00 0.17", "B 1.24 2.13 0.15", "B -1.29 -2.10 -0.61", "B -2.46 -0.07 -0.61", "N -0.02 -2.85 -0.37", "N -2.48 1.41 -0.39", "N 2.52 1.46 0.23"], "next_states_found": [{"higher_by_eV": {"HSE06": 0.16}, "net_spin_μB": 1, "structure": "A site of B is empty, and around it N–N is 2.58, 2.60 and 2.67 Å, against 2.50 Å in the perfect sheet."}]}], "run_times": ["r²SCAN+rVV10 single point in our DFT code (50 atoms): 9 s on 4 vCPUs (AMD EPYC).", "r²SCAN+rVV10 rough relaxations of the search, up to eight in turn, in our DFT code, 15 runs (49 atoms): 18 to 751 s each on 4 vCPUs (AMD EPYC, Intel Xeon).", "relaxations with a learned potential, and not DFT (49 atoms): 41 s on one shared H100.", "relaxations with the learned potential PET-MAD, and not DFT (49 atoms): 383 s on 16 vCPUs (AMD EPYC).", "r²SCAN+rVV10 single point in our DFT code, 5 runs (161 to 162 atoms): 28 to 54 s each on 16 vCPUs (AMD EPYC).", "r²SCAN+rVV10 relaxation in our DFT code, 10 runs (161 atoms): 105 to 2,350 s each on 16 vCPUs (AMD EPYC, Intel Xeon).", "HSE06 single point in our DFT code (162 atoms): 16 s on one H200.", "HSE06 relaxation in our DFT code, 9 runs (161 atoms): 13 to 67 s each on one H200.", "HSE06 relaxation in our DFT code (161 atoms): 19 s on one H100.", "HSE06 search for a lower electronic state in our DFT code, 2 runs (161 atoms): 30 to 34 s each on one H200.", "r²SCAN+rVV10 search for a lower electronic state in our DFT code, 3 runs (161 atoms): 96 to 102 s each on 16 vCPUs (AMD EPYC).", "screened hybrid single point in our DFT code (162 atoms): 33 s on one H200.", "screened hybrid single point with a search for a lower electronic state in our DFT code, 2 runs (161 atoms): 78 to 89 s each on one H200.", "rev-vdW-DF2 single point in our DFT code (162 atoms): 27 s on 16 vCPUs (AMD EPYC).", "rev-vdW-DF2 relaxation with a search for a lower electronic state in our DFT code, 3 runs (161 atoms): 117 to 127 s each on 16 vCPUs (AMD EPYC).", "r²SCAN+rVV10 spin–orbit single point in our DFT code (162 atoms): 14 s on one H200.", "r²SCAN+rVV10 spin–orbit single point with a search for a lower electronic state in our DFT code, 3 runs (161 atoms): 21 to 26 s each on one H200.", "r²SCAN+rVV10 single point in our DFT code (288 atoms): 11 s on one H200.", "r²SCAN+rVV10 relaxation in our DFT code, 2 runs (287 atoms): 27 to 36 s each on one H200.", "HSE06 search for a lower electronic state in our DFT code (161 atoms): 28 s on one H100.", "screened hybrid single point with a search for a lower electronic state in our DFT code (161 atoms): 102 s on one H100.", "r²SCAN+rVV10 relaxation in our DFT code (287 atoms): 30 s on one H100."]}